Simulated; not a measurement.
{"formula": "BaSr2Zn2Si2", "space_group": "R-3m", "property": "one free layer's structure and bands, and the energy to peel it off the crystal", "method": {"name": "r²SCAN+rVV10", "program": "dft", "known_error": "Layers with moments or a Hubbard U are all but untested against measurement, and in our tests of r²SCAN+rVV10 on others its exfoliation energies lay within the wide scatter of measurements for three crystals and 35% under the one measurement for a fourth, and of gapless layers only graphene has been compared, whose work function it put 0.3 eV too low."}, "notes": ["The layer's values leave out spin–orbit coupling.", "r²SCAN can give a metal moments that the real one lacks, so the layer's may be false, and so may the bands that it has with them.", "The layer was relaxed with about 14 Å of vacuum between its images, keeping its symmetry, and wasn't tested for distortions or unstable vibrations. Its cell is converged to about 0.3% by its stress, with any steps made between relaxations in fixed cells.", "The space group and the ground state are the bulk crystal's, as are the sizes of the errors in the later notes, though their warnings about the method hold for the layer too."], "caution": "Some of these results are doubtful; see the notes after them.", "structure": {"free_layer": {"layer_group_in_its_standard_setting": "p-3m1", "cell": {"a": 4.312, "b": 4.312, "gamma": 120.0}, "columns": ["element", "x", "y", "height_Å"], "atoms": [["Ba", 0.0, 0.0, 0.0], ["Sr", 0.0, 0.0, -4.545], ["Sr", 0.0, 0.0, 4.545], ["Zn", 0.6667, 0.3333, -2.499], ["Zn", 0.3333, 0.6667, 2.499], ["Si", 0.3333, 0.6667, -2.455], ["Si", 0.6667, 0.3333, 2.455]], "relaxed_in": "r²SCAN+rVV10"}, "bulk_crystal": {"cell": {"a": 4.297, "c": 39.091}, "sites": [["Ba", "3a", 0, 0, 0], ["Sr", "6c", 0, 0, 0.118], ["Zn", "6c", 0, 0, 0.3965], ["Si", "6c", 0, 0, 0.2701]], "relaxed_in": "r²SCAN+rVV10", "starting_structure": "a calculated one from the Alexandria database"}}, "values": {"exfoliation_energy_meV_per_Å2": 54.2, "exfoliation_energy_meV_per_atom": 124, "layer_band_gap_eV": 0.0, "layer_work_function_eV": 3.09, "layer_magnetic_order": "ferromagnetic", "layer_net_moment_μB_per_formula_unit": 1.83, "layer_thickness_between_outermost_nuclei_Å": 9.09, "layer_strain_when_freed_percent": 0.4, "layer_spacing_in_the_crystal_Å": 13.03, "shortest_contact_between_layers_Å": 4.54}, "ground_state": {"method": "r²SCAN+rVV10", "program": "dft", "energy_above_hull_meV_per_atom": 42, "magnetic_order": "ferromagnetic", "kind_of_order_is_decided_in_this_method": false}, "notes_on_the_results": {"notes": ["Those differ slightly, which adds to the error of any difference between the runs, and can by itself fail a check.", "The crystal's own moments died in the free layer, whose moments come from a start with parallel spins.", "The shortest contact between the crystal's layers is Sr–Sr, which may be partly a chemical bond, unlike those in the van der Waals crystals of our tests.", "The remaining notes are on the crystal's structure and ground state.", "The magnetic order is undecided, since no order with opposed spins was tried. DFT often gives a metal weak moments that the real one lacks, so this one's may not be real."]}, "run_times": {"this_property": ["r²SCAN+rVV10 single point, 5 runs (7 atoms, 845 k-points, spin-polarised): 27 to 72 s each on 16 vCPUs (AMD EPYC), summing to 3.6 min.", "r²SCAN+rVV10 single point, 4 runs (7 atoms, 169 k-points, spin-polarised, cell with vacuum): 30 to 55 s each on 16 vCPUs (AMD EPYC), summing to 2.5 min.", "r²SCAN+rVV10 relaxation in a fixed cell, 3 runs (7 atoms, 169 k-points, spin-polarised, cell with vacuum): from 49 s (3 steps) to 94 s (5 steps) on 16 vCPUs (AMD EPYC), summing to 3.5 min.", "r²SCAN+rVV10 single point with band energies, 2 runs (7 atoms, 169 k-points, spin-polarised, cell with vacuum): 34 s (bands at 77 k-points) and 35 s (bands at 33 k-points) on 16 vCPUs (AMD EPYC).", "Together these used 2.9 vCPU-hours."]}}